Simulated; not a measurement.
{"formula": "PtGeSe", "space_group": "Pca2_1", "property": "surface energy and band edges", "of": {"face": "(0 1 0)", "termination": "Se, with Pt at 0.75 Å beneath it as cut"}, "method": {"name": "r²SCAN on a slab, with HSE06 for the band edges that are marked so", "program": "dft", "known_error": "In our tests on ten faces, ionisation energies were on average 0.4 eV off in HSE06 and 0.8 in r²SCAN, and up to 1.1 and 1.7 too low (MgO), and seven faces' affinities 0.3 and 0.4 eV off on average, and up to 0.9 and 1.2; the surface energy is untested."}, "notes": ["The band edges are the crystal's own, and leave out the face's states in the gap.", "The cut breaks 11.0 Pt–Se (2.60 Å) bonds per nm², for the two new faces together.", "The slab is bare and stoichiometric. A learned potential (PET-OMat) chose its cut and starting positions, from which r²SCAN relaxed it, with its middle held. A reconstruction may have been missed.", "The values leave out spin–orbit coupling."], "structure": {"cell": {"a": 6.054, "b": 6.111, "c": 6.025}, "sites": [["Pt", "4a", -0.0095, 0.2605, 0], ["Ge", "4a", 0.1177, 0.6253, 0.1212], ["Se", "4a", 0.1166, 0.1368, 0.3886]], "relaxed_in": "r²SCAN", "starting_structure": "a measured one from the Crystallography Open Database", "slab": {"atoms": 36, "thickness_A": 18.3, "surface_cell": {"a": 6.03, "b": 6.05, "gamma": 90.0}}}, "values": {"surface_energy_J_per_m2": 0.66, "ionisation_energy_eV": 5.75, "electron_affinity_eV": 5.14, "ionisation_energy_hse06_eV": 5.91, "electron_affinity_hse06_eV": 5.05, "gap_at_face_eV": 0.43, "filled_surface_states_above_valence_top_eV": 0.18, "tensile_surface_stress_averaged_over_directions_N_per_m": 1.4, "outer_atoms_move_out_from_slab_middle_A": {"Se": 0.05}}, "ground_state": {"method": "r²SCAN", "program": "dft", "energy_above_hull_meV_per_atom": 0, "magnetic_order": "none"}, "notes_on_the_results": {"notes": ["The remaining notes are on the crystal's structure and ground state.", "At its size, the gap in r²SCAN is typically 20 to 40% too narrow, by our tests, and can be under half the real one."]}, "run_times": {"this_property": ["The learned potential PET-OMat, first guess at the structure, which DFT may not use (12 atoms): 10 s on 4 vCPUs (AMD EPYC).", "The learned potential PET-OMat, screening and relaxations of candidate slabs, 3 runs (at most 128 atoms): from 35 s (1 face) to 3.1 min (12 faces) on 16 vCPUs, summing to 5.1 min.", "r²SCAN relaxation in a fixed cell, 8 runs (cell with vacuum): from 21 s (24 atoms, 16 k-points, 5 steps) to 5.0 min (72 atoms, 18 k-points, 6 steps) on 16 vCPUs (AMD EPYC), summing to 12 min.", "r²SCAN single point, 5 runs: from 20 s (24 atoms, 9 k-points, cell with vacuum) to 55 s (24 atoms, 25 k-points, cell with vacuum) on 4 vCPUs (AMD EPYC), summing to 3.0 min.", "r²SCAN single point, 10 runs: from 23 s (12 atoms, 891 k-points) to 3.8 min (72 atoms, 36 k-points, cell with vacuum) on 16 vCPUs, summing to 16 min.", "r²SCAN single point with band energies (36 atoms, 25 k-points, bands at 16 k-points, cell with vacuum): 41 s on 16 vCPUs (AMD EPYC).", "r²SCAN single point with band energies (12 atoms, 5×5×5 k-mesh, bands at 1 k-point): 22 s on 4 vCPUs (AMD EPYC).", "HSE06 single point with band energies (12 atoms, 5×5×5 k-mesh, bands at 6 k-points): 1.9 min on 16 vCPUs (AMD EPYC).", "HSE06 single point (12 atoms, 5×5×5 k-mesh): 2.1 min on 16 vCPUs (AMD EPYC).", "HSE06 single point, 3 runs (cell with vacuum): from 66 s (24 atoms, 9 k-points) to 14 min (48 atoms, 8 k-points) on 16 vCPUs (AMD EPYC), summing to 17 min.", "Together these used 15 vCPU-hours.", "These runs were for 3 cuts of its faces together."]}}